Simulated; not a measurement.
{"formula": "La3PtSi2", "space_group": "Pnma", "property": "magnetic ground state among collinear orders", "method": {"name": "r²SCAN", "program": "dft", "known_error": "On metals with no moment on V to Ni or in an f shell in our tests, it told rightly whether a magnet has a net moment or is an antiferromagnet in 4 of 7, gave moments to 7 of 18 that have no magnetic order, and made weak magnets' moments several times too large. Its competing phases and elements may have used any of our builds. Put on one zero, their energies agreed within 0.13 meV per atom in nine of ten, but about one magnetic run in fifty ended in another state."}, "notes": ["The moments are spins alone, and a site's is that within a sphere whose radius is about 0.4 of its atom's shortest bond.", "A label such as La1 counts that element's sites, in the structure's order.", "The values with spin–orbit coupling rest on a further run, with no atom moved and the spins started along c. All the others leave it out.", "The polarisation is averaged over about 0.1 eV."], "caution": "Some of these results are doubtful; see the notes after them.", "structure": {"cell": {"a": 12.08, "b": 4.41, "c": 12.107}, "sites": [["La", "4c", 0.0621, 0.25, 0.1246], ["La", "4c", 0.2101, 0.25, 0.8061], ["La", "4c", 0.3831, 0.25, 0.0562], ["Pt", "4c", 0.1269, 0.25, 0.3667], ["Si", "4c", 0.302, 0.25, 0.4926], ["Si", "4c", 0.4713, 0.25, 0.811]], "relaxed_in": "r²SCAN", "starting_structure": "a calculated one from the Alexandria database"}, "values": {"magnetic_order": "ferromagnetic", "kind_of_order_is_decided_in_this_method": false, "net_moment_μB_per_formula_unit": 0.86, "magnetisation_T": 0.062, "site_moments_μB": {"La1": 0.07, "La2": 0.1, "La3": 0.09}, "spin_polarisation_at_fermi_level_percent": 47, "with_spin_orbit": {"net_spin_moment_μB_per_formula_unit": 0.83}, "without_it_on_the_same_k_points": {"net_spin_moment_μB_per_formula_unit": 0.86}, "list_of_orders": [{"order": "parallel spins", "energy_meV_per_magnetic_atom": 0}, {"order": "no moments", "energy_meV_per_magnetic_atom": 8.8}]}, "ground_state": {"method": "r²SCAN", "program": "dft", "energy_above_hull_meV_per_atom": 21}, "notes_on_the_results": {"notes": ["By their coarse meshes of k-points, the list's energies can be several meV off.", "The magnetic order is undecided, since a rougher run with opposed spins, which are slight within the atomic spheres, ended near or below parallel spins and wasn't followed up. The values are for the lowest of the other states. DFT often gives a metal weak moments that the real one lacks, so this one's may not be real.", "No state is clearly lower than this one, of those found from nine collinear starts. The list's distances and energies, per La, are from rougher runs with fewer k-points, on the structure relaxed from parallel spins. With the two compared states relaxed and with the full k-points, the best other state lies 6.7 meV per La higher. Most of the moment lies outside the spheres of the atoms that count as magnetic, so these energies aren't couplings between those atoms' spins. One rougher run, whose opposed spins are slight within the atomic spheres, ended 1.8 meV per La below parallel spins, and isn't counted among the other states. So parallel spins may lead by less or not at all."]}}